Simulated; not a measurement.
{"formula": "Mg2Ni4C", "space_group": "I4_1/amd", "property": "optical response and colour of a metal", "method": {"name": "r²SCAN", "program": "dft", "known_error": "In our tests on 21 metals, its reflectance near 633 nm missed the measured one by 4 percentage points in the median, but by 19 to 28 in copper, TiN and AuAl₂, and in an earlier test by 38 in VN."}, "notes": ["The spectrum is that of independent particles, without local fields or spin–orbit coupling. The free electrons' damping isn't calculated, but taken as 0.1 eV. The transitions between bands are smeared by 0.1 eV, and their lifetimes, which would smooth peaks and dips, are left out.", "A reflectance is a flat surface's at normal incidence, and the colour is that of its mirror reflection in daylight. They and ε are means over polarisations. The film is free-standing and has that mean ε, and the sunlight is AM1.5G. The sphere is far smaller than the wavelength, and a value for a range is a mean over photon energy.", "The lowest plasmon is taken as the first energy at which ε₁ rises through zero with an ε₂ under 2, or under 5 if that zero is sharp. The strongest peak of energy loss can lie far higher. Over 8 eV ε₁ often grazes zero, so the plasmon can be many eV wide, and another zero could have counted. Its energy hasn't been tested against measurement."], "structure": {"origin_choice": 2, "cell": {"a": 3.8, "c": 22.467}, "sites": [["Mg", "8e", 0, 0.25, 0.2952], ["Ni", "8e", 0, 0.25, 0.1229], ["Ni", "8e", 0, 0.25, 0.7919], ["C", "4a", 0, 0.75, 0.125]], "relaxed_in": "r²SCAN", "starting_structure": "a calculated one, made by putting other elements into a structure from the Materials Project or the Crystallography Open Database and relaxing it with the learned potential PET-OMat"}, "values": {"unscreened_plasma_energy_of_free_electrons_eV": 3.06, "least_unscreened_plasma_energy_over_polarisations_eV": 1.62, "polarisation_of_plasmon_and_onset": "across c", "lowest_plasmon_eV": 15.65, "interband_onset_eV": null, "reflectance_percent": {"450 nm": 42, "550 nm": 54, "633 nm": 58, "650 nm": 59}, "permittivity_at_633_nm": {"ε1": -5.2, "ε2": 15}, "interband_ε2": {"0.5 eV": 103, "0.75 eV": 49, "1 eV": 31, "1.25 eV": 30, "1.5 eV": 20, "2 eV": 15, "3 eV": 9.3, "5 eV": 5.8}, "plasmonic_quality_−ε1/ε2_at_633_nm": 0.34, "colour_CIELAB": {"L*": 78, "a*": -1, "b*": 11, "C*": 11}, "sunlight_absorbed_by_an_opaque_piece_percent": 41, "daylight_through_a_10_nm_film_percent": 33, "width_of_hyperbolic_range_eV": 0.0, "absorption_of_a_small_sphere_in_water_um2_per_um3": {"400 to 700 nm": 23, "700 to 1350 nm": 6.0}, "mean_interband_ε2_from_800_to_2500_nm": 41}, "ground_state": {"method": "r²SCAN", "program": "dft", "energy_above_hull_meV_per_atom": 40, "magnetic_order": "none"}, "notes_on_the_results": {"notes": ["The free electrons' plasma energy is 3.06 eV (3.6 across c and 1.6 along c). The plasmon is given for light polarised across c, where the crystal conducts best. That polarisation's ε₁ first rises through zero at 1.53 eV, but with an ε₂ of 18 that is too damped to count as a plasmon. The lowest zero that is sharp, or has little loss, is the plasmon at 15.65 eV.", "For light polarised across c, the ε₂ of the transitions between bands is already over 1 at 0.3 eV, the lowest energy that is looked at, so no onset is given. A clear window, in which it stays under 1 just above the plasmon, is looked for only where the plasmon lies under 5 eV.", "At 633 nm, by axis, ε is −3.0 + 17i across c and −9.5 + 12i along c. Depending on the polarisation, it reflects 55% across c and 65% along c, a contrast of 11 points by the unrounded values.", "The absorption of a small sphere of it in water has no strong, clear peak between 0.5 and 5 eV, but rises to 67 μm² per μm³ by 5 eV. The sphere's plasmon needs ε₁ near −3.5 and a small ε₂.", "From 4.83 eV to 5.47 eV, ε₁ is negative for one polarisation and positive for another, and that is the widest of several such stretches. But to count as hyperbolic it has to be larger in size than ε₂ in both, and no such range is 0.05 eV wide. Within that stretch it comes nearest at 4.96 eV, where ε is 0.38 + 5.6i across c and −0.84 + 5.9i along c."]}, "run_times": {"this_property": ["r²SCAN single point with independent-particle optics (14 atoms, 400 k-points, 100-point k-mesh for the optics, 193 bands, k·p interpolation between the k-points): 1.7 min on 4 vCPUs (Intel Xeon 6975P-C)."]}}